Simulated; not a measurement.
{"formula": "Zn2As2O7", "space_group": "C2/c", "property": "point defect", "of": {"defect": "Eu on Zn's site", "site": ["Zn", "8f", 0.164, 0.3152, 0.1651]}, "method": {"name": "HSE06 supercell at one k-point, with the atoms held where r²SCAN left them after a search in PBEsol, and corrected for its size", "program": "VASP 6.6.1, with our DFT code for the band gap and the permittivities, and pydefect 0.10.1 for the correction", "known_error": "Levels of a 4f shell weren't checked against measurement, but in r²SCAN Eu's lay 1.1 and 2.9 eV nearer the valence band, in two crystals, than an empirical model of spectra puts them."}, "notes": ["Each charge's spin was set by Hund's rule.", "The remaining notes are on the crystal's structure and ground state.", "The gap in r²SCAN is typically 20 to 30% too narrow, by our tests."], "caution": "Some of these results are doubtful; see the notes after them.", "values": {"stable_charges": null, "transition_levels": null}, "structure": {"cell": {"a": 20.171, "b": 8.422, "c": 9.659, "beta": 100.04}, "sites": [["Zn", "8f", 0.0158, 0.1853, 0.0377], ["Zn", "8f", 0.164, 0.3152, 0.1651], ["Zn", "8f", 0.1845, 0.3136, 0.7078], ["As", "8f", 0.0684, 0.4832, 0.8679], ["As", "8f", 0.0984, 0.0017, 0.3135], ["As", "8f", 0.2408, 0.0186, 0.539], ["O", "4e", 0, 0.5942, 0.25], ["O", "8f", 0.0315, 0.0123, 0.8956], ["O", "8f", 0.0517, 0.3473, 0.4411], ["O", "8f", 0.0861, 0.3337, 0.984], ["O", "8f", 0.0925, 0.1597, 0.2056], ["O", "8f", 0.1159, 0.1611, 0.7331], ["O", "8f", 0.1306, 0.4986, 0.7728], ["O", "8f", 0.1603, 0.0617, 0.4535], ["O", "8f", 0.2071, 0.4916, 0.5785], ["O", "8f", 0.2372, 0.1544, 0.1243], ["O", "8f", 0.2443, 0.3263, 0.3517]], "relaxed_in": "r²SCAN", "starting_structure": "a measured one from the Crystallography Open Database"}, "ground_state": {"method": "r²SCAN", "program": "our DFT code", "energy_above_hull_meV_per_atom": 0, "magnetic_order": "none"}, "notes_on_the_results": {"notes": ["Charges from +3 to −1 were calculated, in a supercell of 66 atoms whose images lie 8.4 Å apart. There, at one mean-value k-point, away from Γ, VASP relaxed 19 defect structures with PBEsol, and then, with r²SCAN, the best at each charge that the defect held. A relaxation stops, often at its first step in the second functional, once it is predicted to gain under 4 meV more in the first or 8 meV in the second, and that gain is counted. One that runs out of steps may have up to 50 meV left. The size correction (after Kumagai and Oba) uses a static permittivity of 8.3 to 11.3 by axis. Of three sites it is on the one that is lowest at a charge of +1, by 0.01 and 0.08 eV in PBEsol. Its other charges were started only there, and on another site its levels may differ.", "VASP then ran HSE06 on three of the defect's structures and on the perfect cell, with the atoms held. Those are the states that were stable in r²SCAN or might become so, with any other spin that lay lowest in PBEsol but that neither of the two could hold, and the hybrid hasn't tested any other charge. The valence-band top is the perfect cell's highest level, moved by r²SCAN's step from its k-point to the true top, and the gap of 4.2 eV is HSE06's by our DFT code.", "Its levels in HSE06 aren't settled, since not every run finished soundly.", "Counting from the valence-band top, the study from r²SCAN's energies, in the same gap, has (+1/0) at 3.13 eV.", "These further numbers aren't settled. By HSE06's own states, at +1 and −1, the charge is +1 throughout the gap."]}, "run_times": {"this_property": ["Our DFT code, r²SCAN single point (66 atoms, 15 k-points): 12 s on 16 vCPUs (AMD EPYC).", "Our DFT code, HSE06 single point with band energies (66 atoms, 9 k-points, bands at 1 k-point): 3.9 min on 32 vCPUs (AMD EPYC).", "Our DFT code, r²SCAN single point with band energies (66 atoms, 30 k-points, bands at 4 k-points): 25 s on 16 vCPUs (AMD EPYC).", "Our DFT code, r²SCAN DFPT Γ-point phonons, permittivity and Born charges with their ground state (66 atoms, 30 k-points, further k-points of its own for the field's response): 12 min on 16 vCPUs (AMD EPYC).", "pydefect, finite-size charge corrections, 22 runs: 2 to 4 s each on 4 vCPUs, summing to 53 s.", "Its runs, timed or not, include those on the perfect crystal, and the semilocal search for the defect's structures."]}}